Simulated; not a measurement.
{"formula": "Cu3Mn2O8", "space_group": "P-1", "property": "electric field gradients and quadrupole couplings", "method": {"name": "r²SCAN+U (U = 3 eV on Cu and 1.7 eV on Mn)", "program": "dft", "known_error": "In our tests on 74 crystals, none a known magnet or with a U, 83 quadrupole couplings lay typically 10% from the measured ones, but small ones can be far off, and in four salts with nearly degenerate d orbitals Fe's Mössbauer splittings were mostly 1.6 to 3 times too large."}, "notes": ["The gradients are for atoms at rest. Vzz is the tensor's principal value of largest size. A coupling is the size of eQVzz/h, for the isotope's tabulated quadrupole moment Q (Stone, IAEA, INDC(NDS)-0833, 2021). A site's number counts its element's sites in the structure's order.", "The gradients are those of the magnetic state, whose order, uneven filling of the orbitals or slight distortion can give a site a gradient or an asymmetry that the structure's symmetry forbids. Where it makes a site's atoms differ, the largest is given. An NQR line leaves out the hyperfine field of that order, which would split it.", "The remaining notes are on the crystal's structure and ground state.", "In our tests on ten oxides and oxychlorides of divalent Cu, the gap in r²SCAN with a U missed measured ones by 0.4 eV on average, and was from 1.0 too narrow to 0.4 too wide.", "r²SCAN+U can choose the wrong magnetic order, or give one to a crystal that really has none.", "Where Cu is beyond divalent, the gap and the moments can be false: r²SCAN with a U gave both to LaCuO₃, whose films are paramagnetic metals (Wang et al., arXiv:2504.07369, 2025)."], "caution": "Some of these results are doubtful; see the notes after them.", "structure": {"cell": {"a": 5.05, "b": 5.372, "c": 6.406, "alpha": 69.58, "beta": 87.25, "gamma": 68.3}, "sites": [["Cu", "1a", 0, 0, 0], ["Cu", "2i", 0.2715, 0.2108, 0.3183], ["Mn", "2i", 0.3636, 0.3495, 0.7792], ["O", "2i", 0.1384, 0.6769, 0.6453], ["O", "2i", 0.2252, 0.2076, 0.0231], ["O", "2i", 0.3148, 0.6399, 0.1707], ["O", "2i", 0.3763, 0.1379, 0.6258]], "relaxed_in": "r²SCAN+U (U = 3 eV on Cu and 1.7 eV on Mn)", "starting_structure": "a calculated one from the Open Quantum Materials Database"}, "values": {"sites": {"Cu1": {"Vzz_1e21_V_per_m2": -8.25, "asymmetry": 0.11, "Vzz_axis": "at 89° to its shortest bond (to O)", "isotope": "63Cu", "quadrupole_coupling_size_MHz": 43.9, "highest_NQR_line_MHz": 22.0}, "Cu2": {"Vzz_1e21_V_per_m2": -15.7, "asymmetry": 0.79, "Vzz_axis": "at 87° to its shortest bond (to O)", "isotope": "63Cu", "quadrupole_coupling_size_MHz": 83.5, "highest_NQR_line_MHz": 45.9}, "Mn": {"Vzz_1e21_V_per_m2": 2.33, "asymmetry": 0.46, "isotope": "55Mn", "quadrupole_coupling_size_MHz": 18.6, "highest_NQR_line_MHz": 5.37}, "O1": {"Vzz_1e21_V_per_m2": 6.99, "asymmetry": 0.67, "isotope": "17O", "quadrupole_coupling_size_MHz": 4.33, "highest_NQR_line_MHz": 1.21}, "O2": {"Vzz_1e21_V_per_m2": -9.45, "asymmetry": 0.6, "isotope": "17O", "quadrupole_coupling_size_MHz": 5.85, "highest_NQR_line_MHz": 1.65}, "O3": {"Vzz_1e21_V_per_m2": -7.29, "asymmetry": 0.96, "isotope": "17O", "quadrupole_coupling_size_MHz": 4.51, "highest_NQR_line_MHz": 1.2}, "O4": {"Vzz_1e21_V_per_m2": 7.63, "asymmetry": 0.91, "isotope": "17O", "quadrupole_coupling_size_MHz": 4.72, "highest_NQR_line_MHz": 1.27}}}, "ground_state": {"method": "r²SCAN+U", "program": "dft", "energy_above_hull_meV_per_atom": 190, "magnetic_order": "antiferromagnetic"}, "notes_on_the_results": {"notes": ["By Löwdin's projections, Cu1's d orbitals hold 9.29 electrons, and dxy + dx²−y² − (dxz + dyz)/2 − dz² is −0.59, with z along the axis of Vzz; Cu2's d orbitals hold 9.24 electrons, and dxy + dx²−y² − (dxz + dyz)/2 − dz² is −0.60, with z along the axis of Vzz. These counts move charge from anions to cations, so they compare only between sites with like neighbours, and to about 0.03 electron. A positive imbalance makes Vzz more positive, but uneven p orbitals, which aren't counted, often outweigh it.", "Where the asymmetry is near 1, Vzz's sign and axis say little.", "The remaining notes are on the crystal's structure and ground state.", "In rougher runs, whose k-points may differ, another magnetic order lies only 3.4 meV per Cu or Mn atom above the one that is given, and has a gap in r²SCAN+U that is about 0.3 eV narrower.", "The electrons with a U may settle in several states, and this is the lowest that a search found in this cell."]}, "run_times": {"this_property": ["r²SCAN+U single point with electric field gradients (26 atoms, 160 k-points, spin-polarised): 2.4 min on 16 vCPUs (Intel Xeon).", "r²SCAN+U single point (26 atoms, 160 k-points, spin-polarised): 2.5 min on 16 vCPUs (Intel Xeon).", "Together these used 79 vCPU-minutes."]}}